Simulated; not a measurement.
{"formula": "Ba2SrCu3O6", "space_group": "P4/mmm", "property": "magnetocrystalline anisotropy and orbital moments", "method": {"name": "r²SCAN with spin–orbit coupling, by second variation with a local stand-in for r²SCAN's exchange–correlation kernel in the spins' response", "program": "dft", "known_error": "On 20 ferromagnetic metals in our tests, given their measured structures and orders, it had the measured easy direction for 15 and the anisotropy constant within a factor of two for 10, but another order can reverse its sign."}, "notes": ["These values belong to the calculated collinear order, which may well not be the real one, and another order would have others.", "The finest k-mesh has 1,176 points, with 201 empty bands and a smearing of 0.1 eV.", "The remaining notes are on the crystal's structure and ground state.", "r²SCAN+U can choose the wrong magnetic order, or give one to a crystal that really has none."], "caution": "The crystal's structure or ground state is in some doubt; see the notes after the results.", "structure": {"cell": {"a": 3.879, "c": 12.301}, "sites": [["Ba", "2g", 0, 0, 0.2999], ["Sr", "1a", 0, 0, 0], ["Cu", "1d", 0.5, 0.5, 0.5], ["Cu", "2h", 0.5, 0.5, 0.1437], ["O", "2h", 0.5, 0.5, 0.3564], ["O", "4i", 0, 0.5, 0.1393]], "relaxed_in": "r²SCAN+U (U = 3 eV on Cu)", "starting_structure": "a calculated one, made by putting other elements into a structure from the Materials Project or the Crystallography Open Database and relaxing it with the learned potential PET-OMat"}, "values": {"anisotropy_constant_MJ_per_m3": null}, "ground_state": {"method": "r²SCAN+U", "program": "dft", "energy_above_hull_meV_per_atom": 52, "magnetic_order": "antiferromagnetic"}, "notes_on_the_results": {"notes": ["None of the figures below is given as a value, since it is an oxide or a halide that comes out as a metal, which is often false and then spoils the anisotropy.", "Spin–orbit coupling is added to the collinear state by second variation. In r²SCAN the spin moments within atomic spheres are Cu1 ±0.24, Cu2 ±0.30, O1 ±0.13 μB. This calculation leaves out the U, so its moments and gap differ from the ground state's.", "The easy axis comes out as c. Spins at right angles to it, along a, cost 0.179 meV per magnetic atom more, so K = 0.311 MJ/m³, to within about 0.015 from the k-points and their smearing.", "Orbital moments within atomic spheres, in second variation, with the spins along c and then along a, and positive where parallel to the atom's spin: Cu1 0.056 and 0.039; Cu2 0.042 and 0.013; O1 0.019 and −0.001 μB.", "In the calculated order, spins are opposed in all of the Cu2–Cu2 pairs at 3.54 Å and in all at 3.88 Å. An element's sites are numbered as they come in the structure. The real crystal's pattern can be another.", "The remaining notes are on the crystal's structure and ground state.", "The ground state's Fermi level lies about 0.4 eV below a gap of about 0.6 eV, with 2 holes between them for every 24 atoms.", "The crystal comes out as a metal with its U, which suits insulators: a U favours moments, and an order of charges or orbitals that would open a gap can be missed."]}, "run_times": {"this_property": ["r²SCAN single point with force-theorem magnetic anisotropy, 4 runs (24 atoms, 147 k-points, spin-polarised): from 93 s to 13 min (1,176-point k-mesh for the non-self-consistent bands) on 16 vCPUs (AMD EPYC), summing to 26 min.", "pymatgen, Ewald sums of magnetic dipoles: 1 s on 4 vCPUs (Intel Xeon).", "Together these used 7.0 vCPU-hours."]}}